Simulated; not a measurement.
{"formula": "CsW3Cl9", "space_group": "P-3", "property": "refractive index and optical absorption", "method": {"name": "r²SCAN+U+rVV10 by independent particles, moved to HSE06's gap, without excitons, local fields, phonons or spin–orbit coupling", "program": "dft", "known_error": "We have no test on magnets, and in our tests on 54 other crystals with direct gaps over 1.2 eV, it missed the refractive index measured below the gap by 3% on average."}, "notes": ["Those differ slightly, which adds to the error of any difference between the runs, and can by itself fail a check.", "In a magnet one shift for all transitions is crude, and those within an ion's own shell, which colour many such crystals, are missing. Its magnetic order, with its orbitals, has less symmetry than the given structure, and so adds to any difference between polarisations. Domains, or warmth, would average that part out. If p, d or f levels of W form a band edge, spin–orbit coupling mixes them, which can brighten a weak or forbidden transition, though not one that parity forbids, and can shrink the spread between polarisations.", "Spin–orbit coupling, which is left out, may change the gap and this spectrum.", "The onsets share the error of HSE06's gap. In our one test on a magnet of a 4d or 5d metal HSE06's gap was about 2 eV wider than the measured one, and in 44 magnetic insulators of 3d metals it missed by 0.7 eV on average.", "The remaining notes are on the crystal's structure and ground state.", "The magnetic orders were compared without spin–orbit coupling, which is strong on W, and can change which is lowest.", "r²SCAN+U+rVV10 can choose the wrong magnetic order, or give one to a crystal that really has none."], "caution": "Some of these results are doubtful; see the notes after them.", "values": {"refractive_index_at_long_wavelengths": 2.28, "electronic_permittivity": 5.18, "refractive_index_at_589_nm": 2.52, "refractive_index_at_589_nm_by_polarisation": {"across c": 2.53, "along c": 2.49}, "birefringence_at_long_wavelengths": 0.057, "birefringence_at_589_nm": 0.3, "abbe_number": null, "onset_of_direct_absorption_at_1_per_μm_eV": 1.55, "onset_above_band_gap_eV": 0.15, "onset_of_direct_absorption_at_10_per_μm_eV": 2.26, "direct_absorption_at_589_nm_per_μm": 5.4, "efficiency_of_an_ideal_solar_cell_0.5_μm_thick_by_direct_absorption_percent": 27.4}, "structure": {"cell": {"a": 9.34, "c": 8.594}, "sites": [["Cs", "2d", "1/3", "2/3", 0.1214], ["W", "6g", 0.0375, 0.2086, 0.6468], ["Cl", "6g", 0.0407, 0.2287, 0.1749], ["Cl", "6g", 0.0767, 0.4359, 0.8091], ["Cl", "6g", 0.1472, 0.7283, 0.4999]], "relaxed_in": "r²SCAN+U+rVV10 (U = 3 eV on W)", "starting_structure": "a calculated one from the Materials Project"}, "ground_state": {"method": "r²SCAN+U+rVV10", "program": "dft", "energy_above_hull_meV_per_atom": 134, "magnetic_order": "ferrimagnetic"}, "notes_on_the_results": {"notes": ["Every transition is moved down by 0.65 eV, which makes the least direct gap 1.49 eV, as in HSE06. The band gap in HSE06 is 1.40 eV, and without a phonon or the flip of a spin nothing is absorbed between the two.", "The transition across r²SCAN+U+rVV10's least direct gap, at L, is weak: its Kane energy 2|p|²/m is 0.02 eV, as a mean over polarisations (0.02 across c and 0.00 along c). The first transition at that point whose mean Kane energy is 1 eV or more lies 1.08 eV higher.", "Some polarisation reaches 1 per μm at 1.53 eV, and at 1.79 eV all of them do, a spread of 0.25 eV. By axis, it is first reached at 1.56 eV across c and 1.55 eV along c.", "Up to 8 eV, the mean ε₂, smoothed, has 6 peaks, of which the lowest in energy and the most prominent are 1.2 at 1.7 eV, 2.8 at 3.3 eV, 4.1 at 5.3 eV and 4.8 at 7.0 eV.", "Light of 589 nm lies above the direct gap, so the index there is the real part of a complex one, which we haven't tested and which can change fast with the wavelength. The mean index doesn't rise from 656 nm to 486, where it is 2.38 and 2.19, so it has no Abbe number.", "Sunlight (AM1.5G) offers 32.7 mA/cm² above the band gap of 1.40 eV, of which a film 500 nm thick on a mirror, with no reflection at its front, absorbs 27.0 by direct transitions. With only the radiative loss of a perfect absorber with that gap, a film's efficiency would be 27.4%.", "The order of its spins splits polarisations that the given structure makes alike, so the spread of the onsets is unsure, and the birefringence may owe something to that order.", "The remaining notes are on the crystal's structure and ground state.", "The lowest calculated mixture of competing phases rests on the fitted energy of W, with which that metal's compounds are usually off by 0.1 eV for each of its atoms, and seldom by over 0.3. Alloys and other metal-rich compounds of W are left out in r²SCAN+U+rVV10, and one of them might lower the mixture.", "Its opposed W moments are equal, as in an antiferromagnet, and it counts as ferrimagnetic only because the cell that was calculated lacks the symmetry that relates their sites in the structure that is given.", "In its magnetic order, a distortion shifts atoms by up to 0.08 Å, which is averaged out in the structure that is given.", "The gap in r²SCAN+U+rVV10 may be too narrow, but a U on Mo or W can also open a gap in a crystal that is really a metal.", "A U works against bonds between atoms of Mo or W, and favours moments in their place: in our tests with r²SCAN, it removed the pairs of MoO₂'s measured structure, and took the real La₂Mo₂O₇ from 9 to 67 meV per atom above the hull. Here such atoms have moments and lie near enough to bond, so those moments, the structure and any gap may be false, and the crystal may seem more stable than it is."]}, "run_times": {"this_property": ["HSE06 single point with band energies (26 atoms, 18 k-points, bands at 9 k-points, spin-polarised): 3.4 min on 32 vCPUs (AMD EPYC).", "PBEsol+U single point, 2 runs (26 atoms, 8 k-points, spin-polarised): 25 to 31 s each on 4 vCPUs (AMD EPYC).", "PBEsol+U search for the lowest filling of the orbitals (26 atoms, 8 k-points, spin-polarised, light settings): 41 s on 4 vCPUs (AMD EPYC).", "HSE06 single point with band energies (26 atoms, 18 k-points, bands at 9 k-points, spin-polarised): 18 min on 32 vCPUs (AMD EPYC).", "r²SCAN+U+rVV10 single point with independent-particle optics, 2 runs (26 atoms, 64 k-points, spin-polarised): 4.4 min (1 k-point for the optics, 75 empty bands) and 93 min (148 empty bands) on 16 vCPUs (AMD EPYC).", "Together these used 37 vCPU-hours."]}}